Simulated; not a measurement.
{"film": "amorphous SiOCN with 11% H", "gas": "NH₃", "method": "Plane-wave PAW DFT in VASP 6.6.1, at Γ, in fixed periodic cells with one neutral molecule or atom of the gas. The learned potential PET-MAD-S 1.6, with D3, proposed the sites and paths, and chose the optimiser's steps. Any structure here was then relaxed on r²SCAN+rVV10's own forces, with a cutoff of 400 eV and VASP's standard PAW datasets for most non-metals. Those settings also gave the vibrations, and leave multiple bonds such as N₂'s about 1% too long. Energies are single points at those structures, with more accurate datasets and a cutoff of 600 eV, in r²SCAN+rVV10, rev-vdW-DF2, PBE0-D3(BJ) and r²SCAN. The last lacks long-range dispersion, and any of them may prefer another site or path than the first's. Spin is assumed to be absent. Energies have no zero-point or thermal term, unless they say so.", "cells": "The film is modelled by 5 periodic cells, with no surface, which were chosen from 12 for a low energy and a wide gap. Each was built from chosen groups, with no dangling bond, by Wooten, Winer and Weaire's bond switching on our own rough springs, at a chosen 2.25 g/cm³, so its chemistry is assumed, and a deposited film has more defects. The learned potential PET-MAD-S 1.6 then relaxed each, with or without a brief anneal, and kept whichever of 40 or more local disturbances lowered it, and r²SCAN+rVV10 relaxed it to zero stress. This case tried 5 of them, with their atoms relaxed again in VASP.", "check_against_measurements": "This case has no verdict of its own. r²SCAN+rVV10's medians, with zero-point energy, were compared with measurements by marks that were set beforehand. Plain, melt-quenched amorphous SiO₂ passes, against silica glass. For He, Ne, H₂, O₂, Ar and N₂ the barriers to diffusion are off by 0.11 eV (14%) on average, and the permeabilities, at 200 to 1,000 °C, by a factor of 5. With Kr too, the permeabilities' activation energies are off by 0.16 eV (19%). Ar's barriers are too high, and O₂'s and N₂'s too low. SiO₂ of ordinary density that was built by bond switching is too open: its permeabilities are about 30 times too high, and their activation energies just miss their mark of 25%. A looser set of four barriers to diffusion, whose real films may differ from these cells, is off by 44%, and misses its mark of 35%. He's in amorphous ZrSiO₄ is within 1%, and water's is too low by under 10% in SiO₂ and by about a quarter in porous SiCOH, but H₂'s in hydrogenated carbon is six times too high. Against membranes that probably have pores or defects, with no mark, the activation energies of He and H₂ in SiC:H are six to eight times too high, and in the most methylated SiCOH, He's is about 20% too high and CO₂'s a third of the measured one. So a deposited film may pass a gas far more easily than these cells do.", "known_errors": "These are of the barrier to permeation in r²SCAN+rVV10, with percentages of the values' mean size. A case's cells scatter by 0.42 eV (37%) on average, as a standard deviation, so a median of five is itself rough. In cells of 22 films, nearly all of light elements, eight k-points or single points in a second code (our DFT code) each moved it by under 0.01 eV (under 1%) on average. Relaxing at the final settings moved it by 0.02 eV (1%), mostly through one cell that fell by a fifth. In the learned potential, eight copies of the cell with one molecule lowered it by 0.04 eV (3%) on average, and by up to 0.12 eV, in the 20 that converged. A harder search from another seed gave the same value, to 0.03 eV, in 24 of 28 cells, a lower one in two, a higher one in one, and no path in one. ", "film_alone": {"atoms_in_a_cell": {"Si": 40, "O": 40, "N": 18, "C": 10, "H": 14}, "density_g_per_cm3": 2.34, "median_gap_at_Γ_eV": {"r²SCAN+rVV10": 4.68, "rev-vdW-DF2": 4.05, "PBE0-D3(BJ)": 6.46, "r²SCAN": 4.78}}, "definitions": "A cell's path is the lowest that was found on which the gas can go on without end, in any one direction, through the periodic film. A window is a narrow place between two voids, and a top is a maximum of the energy along a path. The barrier to permeation is the highest top's energy minus the free gas's, and is negative where the whole path lies below that. The barrier to diffusion is that top's energy minus the cell's lowest site's, for a gas that has come to equilibrium among the sites. The gas has to stay whole, with no new covalent bond, though it may bind to a metal's ion, and H₂O, NH₃, HF and H₂ to any cation. Nothing here includes pinholes, cracks, grain boundaries, pores wider than a cell or transport after a reaction, any of which can carry far more in a real film. The potential searched the windows, dropping any hop in which the gas reacts, and it alone shows that a path joins up. DFT converged those of its tops that could be the highest, and their rivals, and then relaxed to both sides of the highest. A ring is a loop of the film's bonds at that top. The gas is followed in straight lines from the top to the minima on both sides, and may cross the smallest ring well before or after the top, which counts only if that ring is still whole. A larger ring is also named if one was found around the gas at the top. A top's lowest vibration is taken for the one along the path, and is left out. The gas's vibrations are harmonic, with the film held. One whose force constant is negative or under 0.05 eV/Å² is listed as soft, and is raised to that wherever it's used. The film's strain energy is that of its atoms as they stand, with the gas taken away, minus the relaxed film's. Two of the film's atoms count as bonded up to 0.33 Å beyond their covalent radii's sum, but not a metal to a metal, Si or Ge, nor two cations that only share an edge. A bond is listed as broken or made only if their distance also changes by more than 0.5 Å.", "cells_with_a_value": 5, "median_barrier_to_permeation_eV": {"r²SCAN+rVV10": 0.39, "rev-vdW-DF2": 0.53, "PBE0-D3(BJ)": 0.37, "r²SCAN": 0.66}, "methods_with_dispersion_agree_on_that": {"on_the_sign": true, "spread_eV": 0.16, "as_a_percent_of_r²SCAN+rVV10's": 41}, "median_barrier_to_diffusion_eV": {"r²SCAN+rVV10": 1.16, "rev-vdW-DF2": 1.25, "PBE0-D3(BJ)": 1.17, "r²SCAN": 1.21}, "r²SCAN+rVV10's_medians_with_the_gas's_zero-point_energy_eV": {"permeation": 0.51, "diffusion": 1.2}, "rough_permeability": {"about": "By transition-state theory at each cell's highest top alone: (kT/h) × (q_top/q_gas) × exp(−E/kT) × L²/(3V) ÷ RT. E is the barrier to permeation with no zero-point energy, L the path's repeat and V the cell's volume. q_top is the partition function of the gas's vibrations there, less the lowest, and q_gas the free ideal gas's in a unit volume, both from the bottoms of their wells. Every method takes r²SCAN+rVV10's vibrations. For a dilute gas, the flux through a film is this times the difference in pressure, divided by the thickness. It leaves out other paths and tops, tunnelling, the film's own motion and any change in the film on heating. It's therefore uncertain by a power of ten at best, and by many where the barrier is high, the film is cold or the cells differ. At 25 °C the median cell's lowest site would be half full at about 1e1 Pa, above which the gas isn't dilute and this may not hold.", "median_log10_of_mol_per_m_s_Pa": {"25 °C": {"r²SCAN+rVV10": -23.9, "rev-vdW-DF2": -26.3, "PBE0-D3(BJ)": -23.6, "r²SCAN": -28.5}, "200 °C": {"r²SCAN+rVV10": -20.8, "rev-vdW-DF2": -22.3, "PBE0-D3(BJ)": -20.7, "r²SCAN": -23.8}, "400 °C": {"r²SCAN+rVV10": -19.2, "rev-vdW-DF2": -20.3, "PBE0-D3(BJ)": -19.1, "r²SCAN": -21.3}}, "r²SCAN+rVV10's_in_each_cell": {"25 °C": [-19.5, -25.4, -23.9, -12.3, -35.3], "200 °C": [-18.0, -21.6, -20.8, -13.5, -28.3], "400 °C": [-17.1, -19.7, -19.2, -14.0, -24.7]}}, "by_cell": {"cell 1": {"search": "The potential tried 71 windows and relaxed 23 hops among 42 sites, in 20,653 force calls. The path repeats after 11.7 Å. DFT was run at 1 of its 4 tops, and at 0 of rival paths.", "highest_top": {"energy_above_the_free_gas_eV": {"r²SCAN+rVV10": 0.15, "rev-vdW-DF2": 0.27, "PBE0-D3(BJ)": 0.18, "r²SCAN": 0.39}, "r²SCAN+rVV10": {"it_is": "a converged saddle", "zero-point_energy_above_the_free_gas's_eV": 0.1, "gas's_wavenumbers_per_cm": [230, 260, 280, 310, 420, 1090, 1640, 1670, 3470, 3580, 3590], "gas's_bonds_Å": [1.016, 1.016, 1.018], "nearest_contacts_Å": "H···H 2.07, H···O 2.20, H···O 2.31, H···N 2.35, H···H 2.51, H···O 2.56", "gas's_Bader_charge": 0.01, "from_its_centre_to_the_untouched_film's_nearest_atom_Å": 2.03, "film's_largest_move_Å": "H 0.19", "film's_strain_energy_eV": 0.11, "film's_bonds_changed": "none", "gas's_atoms_from_its_centre_Å": "N -0.07 -0.02 0.01; H 0.05 0.43 -0.89; H 0.28 0.64 0.70; H 0.59 -0.80 0.03", "film's_atoms_within_4_Å_of_that_centre": "H -1.52 -0.85 -1.33; O 0.78 -1.01 2.32; H -0.35 -1.99 -1.97; O 1.33 2.18 -1.28; C -1.41 -1.88 -1.69; O -1.23 2.65 -0.83; O -0.56 -2.89 1.03; Si 0.30 3.15 -0.48; N 0.78 2.89 1.16; Si -1.71 -2.88 -0.13; Si 0.08 -2.51 2.47; H 0.90 0.20 -3.48; O -2.97 -2.19 0.71; Si 2.02 -0.40 3.15; H 0.15 3.33 1.84; H -1.51 1.87 2.98; Si 2.31 2.60 1.93"}}, "barrier_to_diffusion_eV": {"r²SCAN+rVV10": 0.9, "rev-vdW-DF2": 0.97, "PBE0-D3(BJ)": 0.92, "r²SCAN": 0.9}, "the_step_across_that_top_in_r²SCAN+rVV10": {"gas's_move_Å": 4.6, "film's_largest_move_Å": 0.2, "smallest_ring_found_that_the_gas_passes_through": "Si₈CN₂O₅", "top_above_the_minima_on_its_two_sides,_at_the_relaxations'_settings_eV": [0.91, 0.66]}}, "cell 2": {"search": "The potential tried 74 windows and relaxed 55 hops among 45 sites, in 48,763 force calls. The path repeats after 11.8 Å. DFT was run at 2 of its 8 tops, and at 4 of rival paths.", "highest_top": {"energy_above_the_free_gas_eV": {"r²SCAN+rVV10": 0.51, "rev-vdW-DF2": 0.62, "PBE0-D3(BJ)": 0.52, "r²SCAN": 0.78}, "r²SCAN+rVV10": {"it_is": "a converged saddle", "zero-point_energy_above_the_free_gas's_eV": 0.1, "gas's_wavenumbers_per_cm": [170, 210, 290, 330, 530, 1110, 1630, 1640, 3450, 3570, 3590], "gas's_bonds_Å": [1.017, 1.017, 1.019], "nearest_contacts_Å": "H···H 1.95, H···H 2.03, H···O 2.26, H···H 2.28, H···O 2.40, H···N 2.41", "gas's_Bader_charge": 0.02, "from_its_centre_to_the_untouched_film's_nearest_atom_Å": 1.13, "film's_largest_move_Å": "H 1.54", "film's_strain_energy_eV": 0.61, "film's_bonds_changed": "none", "gas's_atoms_from_its_centre_Å": "N -0.02 0.07 -0.02; H 0.94 -0.06 0.33; H -0.63 -0.30 0.71; H -0.10 -0.55 -0.82", "film's_atoms_within_4_Å_of_that_centre": "H 0.06 -2.23 0.15; H -1.04 0.84 -1.96; H -0.71 1.80 1.60; C -0.27 1.50 -2.35; O 0.90 -0.86 2.60; N -0.69 1.32 2.49; O 0.18 3.10 0.41; O 0.81 -2.19 -2.09; O 2.32 0.38 -2.09; Si -0.02 2.93 -1.21; C 0.21 -3.11 0.77; Si 0.75 0.68 3.11; O -1.52 -1.27 -2.81; Si 1.19 0.75 -3.23; Si 0.87 -2.49 2.42; H -0.80 -3.47 0.98; O 2.13 1.46 2.77; H -0.75 2.08 -3.14; Si -0.20 -2.06 -3.40"}}, "barrier_to_diffusion_eV": {"r²SCAN+rVV10": 1.16, "rev-vdW-DF2": 1.25, "PBE0-D3(BJ)": 1.17, "r²SCAN": 1.21}, "the_step_across_that_top_in_r²SCAN+rVV10": {"gas's_move_Å": 4.4, "film's_largest_move_Å": 0.5, "smallest_ring_found_that_the_gas_passes_through": "Si₉C₃NO₅", "larger_ring_found_around_the_gas_at_the_top": "Si₁₀C₄O₆", "top_above_the_minima_on_its_two_sides,_at_the_relaxations'_settings_eV": [0.78, 0.85]}}, "cell 3": {"search": "The potential tried 71 windows and relaxed 70 hops among 48 sites, in 45,168 force calls. The path repeats after 11.6 Å. DFT was run at 2 of its 6 tops, and at 6 of rival paths.", "highest_top": {"energy_above_the_free_gas_eV": {"r²SCAN+rVV10": 0.39, "rev-vdW-DF2": 0.53, "PBE0-D3(BJ)": 0.37, "r²SCAN": 0.66}, "r²SCAN+rVV10": {"it_is": "a converged saddle", "zero-point_energy_above_the_free_gas's_eV": 0.12, "gas's_wavenumbers_per_cm": [200, 300, 330, 430, 550, 1220, 1630, 1690, 3450, 3520, 3570], "gas's_bonds_Å": [1.016, 1.017, 1.02], "nearest_contacts_Å": "H···N 1.91, H···O 2.05, H···H 2.19, H···H 2.23, H···Si 2.43, H···O 2.47", "gas's_Bader_charge": 0.0, "from_its_centre_to_the_untouched_film's_nearest_atom_Å": 2.22, "film's_largest_move_Å": "H 1.23", "film's_strain_energy_eV": 0.48, "film's_bonds_changed": "none", "gas's_atoms_from_its_centre_Å": "N 0.00 0.07 0.02; H 0.07 -0.01 -0.99; H 0.73 -0.53 0.40; H -0.85 -0.42 0.26", "film's_atoms_within_4_Å_of_that_centre": "H 0.72 1.05 1.97; O 2.55 -0.29 -0.51; N -2.29 1.41 -0.82; Si -1.80 2.13 0.64; N -2.62 -1.13 0.33; O -2.16 1.06 1.83; Si 2.79 1.09 0.46; O -1.92 -0.69 -2.27; Si -2.86 -0.16 -1.07; C 1.75 1.37 2.14; H 0.70 0.91 -2.88; O -0.58 3.01 1.24; O -1.17 -3.06 -0.59; Si 2.61 -1.42 -1.73; Si -2.05 -2.70 0.71; O -1.12 -2.53 2.11; O 1.49 -1.19 -2.95; H 2.21 0.55 2.72; Si -3.13 -0.23 1.68; H -2.65 2.07 -1.50; O 2.13 -2.89 -1.21; N 3.11 2.32 -0.76; C 1.20 1.75 -3.36"}}, "barrier_to_diffusion_eV": {"r²SCAN+rVV10": 1.28, "rev-vdW-DF2": 1.32, "PBE0-D3(BJ)": 1.27, "r²SCAN": 1.29}, "the_step_across_that_top_in_r²SCAN+rVV10": {"gas's_move_Å": 2.1, "film's_largest_move_Å": 1.9, "smallest_ring_found_that_the_gas_passes_through": "Si₈C₂NO₅", "top_above_the_minima_on_its_two_sides,_at_the_relaxations'_settings_eV": [0.8, 0.07]}}, "cell 4": {"search": "The potential tried 71 windows and relaxed 32 hops among 52 sites, in 25,651 force calls. The path repeats after 11.5 Å. DFT was run at 1 of its 8 tops, and at 4 of rival paths.", "highest_top": {"energy_above_the_free_gas_eV": {"r²SCAN+rVV10": -0.27, "rev-vdW-DF2": -0.12, "PBE0-D3(BJ)": -0.29, "r²SCAN": -0.02}, "r²SCAN+rVV10": {"zero-point_energy_above_the_free_gas's_eV": 0.1, "gas's_wavenumbers_per_cm": [200, 210, 290, 370, 520, 1080, 1620, 1640, 3470, 3590, 3620], "gas's_bonds_Å": [1.014, 1.016, 1.017], "nearest_contacts_Å": "H···H 1.96, N···H 2.04, H···N 2.28, H···O 2.30, H···O 2.34, H···O 2.41", "gas's_Bader_charge": 0.02, "from_its_centre_to_the_untouched_film's_nearest_atom_Å": 2.12, "film's_largest_move_Å": "H 0.25", "film's_strain_energy_eV": 0.11, "film's_bonds_changed": "none", "gas's_atoms_from_its_centre_Å": "N 0.00 -0.06 0.02; H -0.61 -0.02 -0.79; H -0.36 0.59 0.71; H 0.92 0.28 -0.26", "film's_atoms_within_4_Å_of_that_centre": "H 0.45 -1.85 0.88; H -1.65 1.73 -0.23; N -2.50 1.22 -0.45; O 1.73 -0.84 -2.14; N 0.73 -2.17 1.82; O 2.87 -0.87 0.13; Si 0.72 -0.74 2.83; N 1.94 0.39 2.34; O -0.66 0.13 3.05; O -2.58 -0.58 1.81; O -0.31 0.67 -3.29; O 2.43 2.27 -0.57; Si -3.32 0.57 0.93; Si 1.22 0.07 -3.39; Si 3.32 -0.16 1.50; Si 3.21 -1.06 -1.44; H -2.28 -2.95 0.08"}}, "barrier_to_diffusion_eV": {"r²SCAN+rVV10": 0.38, "rev-vdW-DF2": 0.52, "PBE0-D3(BJ)": 0.38, "r²SCAN": 0.44}, "the_step_across_that_top_in_r²SCAN+rVV10": {"gas's_move_Å": 2.6, "film's_largest_move_Å": 0.3, "smallest_ring_found_that_the_gas_passes_through": "Si₁₀N₃O₇", "top_above_the_minima_on_its_two_sides,_at_the_relaxations'_settings_eV": [0.41, 0.0]}}, "cell 5": {"search": "The potential tried 73 windows and relaxed 24 hops among 54 sites, in 23,910 force calls. The path repeats after 11.4 Å. DFT was run at 1 of its 5 tops, and at 0 of rival paths.", "highest_top": {"energy_above_the_free_gas_eV": {"r²SCAN+rVV10": 0.99, "rev-vdW-DF2": 1.05, "PBE0-D3(BJ)": 0.99, "r²SCAN": 1.27}, "r²SCAN+rVV10": {"it_is": "a converged saddle", "zero-point_energy_above_the_free_gas's_eV": 0.18, "gas's_wavenumbers_per_cm": [240, 440, 590, 750, 950, 1410, 1600, 1650, 3240, 3460, 3510], "gas's_bonds_Å": [1.021, 1.023, 1.027], "nearest_contacts_Å": "H···O 1.53, N···Si 1.85, H···O 2.21, H···O 2.30, H···O 2.30, N···O 2.34", "gas's_Bader_charge": 0.03, "from_its_centre_to_the_untouched_film's_nearest_atom_Å": 1.31, "film's_largest_move_Å": "H 1.84", "film's_strain_energy_eV": 2.81, "film's_bonds_changed": "none", "gas's_atoms_from_its_centre_Å": "N 0.05 0.05 0.00; H 0.42 -0.90 0.13; H -0.62 0.19 0.75; H -0.52 0.06 -0.85", "film's_atoms_within_4_Å_of_that_centre": "Si 1.39 1.33 0.01; O 0.08 2.37 -0.34; O 2.35 0.00 0.71; O 0.55 -2.41 0.30; O -1.90 -1.69 1.07; O -2.47 1.20 -0.46; O 2.12 1.42 -1.48; Si -1.47 2.51 -0.68; Si -0.89 -2.95 0.83; O 2.02 2.25 1.26; N 2.80 -1.76 -1.20; Si 1.89 -2.99 -0.45; Si 3.55 -0.68 -0.08; O -1.11 2.31 2.86"}}, "barrier_to_diffusion_eV": {"r²SCAN+rVV10": 1.79, "rev-vdW-DF2": 1.82, "PBE0-D3(BJ)": 1.81, "r²SCAN": 1.84}, "the_step_across_that_top_in_r²SCAN+rVV10": {"gas's_move_Å": 5.6, "film's_largest_move_Å": 0.7, "smallest_ring_found_that_the_gas_passes_through": "Si₇N₂O₅", "top_above_the_minima_on_its_two_sides,_at_the_relaxations'_settings_eV": [1.11, 1.7]}}}, "run_times": ["r²SCAN+rVV10 relaxation and vibrations of the free gas, in VASP (4 atoms): 650 s on 16 vCPUs (Intel Xeon).", "single points in r²SCAN+rVV10, then rev-vdW-DF2, then r²SCAN, then PBE0-D3(BJ), in VASP, 16 runs (4 to 126 atoms): 165 to 2,028 s each on 16 vCPUs (AMD EPYC, Intel Xeon).", "r²SCAN+rVV10 relaxation of the film alone, in VASP, 8 runs (122 atoms): 182 to 3,521 s each on 16 vCPUs (AMD EPYC, Intel Xeon).", "the search for sites and paths with the learned potential PET-MAD-S 1.6, 5 runs (126 atoms): 3,182 to 10,332 s each on 16 vCPUs (AMD EPYC, Intel Xeon).", "r²SCAN+rVV10 relaxation of the gas at a site, in VASP, 20 runs (126 atoms): 129 to 820 s each on 16 vCPUs (AMD EPYC, Intel Xeon).", "r²SCAN+rVV10 search for the saddle at a top, in VASP, 21 runs (126 atoms): 341 to 3,291 s each on 16 vCPUs (AMD EPYC, Intel Xeon).", "r²SCAN+rVV10 relaxations from both sides of the highest top, in VASP, 5 runs (126 atoms): 832 to 2,548 s each on 16 vCPUs (AMD EPYC, Intel Xeon).", "single points in r²SCAN+rVV10, in VASP, 10 runs (122 atoms): 218 to 467 s each on 16 vCPUs (AMD EPYC, Intel Xeon).", "r²SCAN+rVV10 vibrations of the gas in the held film, in VASP, 10 runs (126 atoms): 955 to 2,110 s each on 16 vCPUs (AMD EPYC, Intel Xeon)."]}